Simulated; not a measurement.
{"formula": "VPd6Au5", "space_group": "Cmmm", "property": "Mössbauer parameters", "of": {"nucleus": "197Au"}, "method": {"name": "r²SCAN", "program": "dft", "known_error": "Those of linear gold(I) were 11 to 38% too small, and those of square-planar gold(III) up to 1.9 mm/s off, most of all where the measured one is near zero. These runs use the DFT code's usual PAW data, as the ground state did."}, "notes": ["The hyperfine field rests on the calculated magnetic order, leaves out its orbital and dipolar parts, which can be as large, and isn't given as a value. It has hardly been tested at this nucleus, and may be several times off.", "Spin–orbit coupling is left out, which can move the gradients at and beside Au. In our tests it moved some heavy elements' by next to nothing, and Bi's in Bi₂Se₃ by over half.", "The gradients are those of the magnetic state, whose order, uneven filling of the orbitals or slight distortion can give a site a gradient or an asymmetry that the structure's symmetry forbids.", "The remaining notes are on the crystal's structure and ground state.", "r²SCAN can give a metal moments that are too large, or that the real one lacks, and can choose the wrong order."], "caution": "Some of these results are doubtful; see the notes after them.", "structure": {"cell": {"a": 4.024, "b": 12.168, "c": 7.787}, "sites": [["V", "2a", 0, 0, 0], ["Pd", "4l", 0, 0.5, 0.2383], ["Pd", "8n", 0, 0.1646, 0.2451], ["Au", "2d", 0, 0, 0.5], ["Au", "4i", 0, 0.3362, 0], ["Au", "4j", 0, 0.3346, 0.5]], "relaxed_in": "r²SCAN", "starting_structure": "a calculated one from the Alexandria database"}, "values": {"sites": {"Au1": {"isomer_shift_mm_per_s": null, "quadrupole_splitting_mm_per_s": -0.36, "Vzz_1e21_V_per_m2": -3.39, "asymmetry": 0.13, "Vzz_axis": "along b", "contact_hyperfine_field_T": null}, "Au2": {"isomer_shift_mm_per_s": null, "quadrupole_splitting_mm_per_s": -0.81, "Vzz_1e21_V_per_m2": -7.58, "asymmetry": 0.11, "Vzz_axis": "along c", "contact_hyperfine_field_T": null}, "Au3": {"isomer_shift_mm_per_s": null, "quadrupole_splitting_mm_per_s": 0.29, "Vzz_1e21_V_per_m2": 2.71, "asymmetry": 0.03, "Vzz_axis": "along b", "contact_hyperfine_field_T": null}}}, "ground_state": {"method": "r²SCAN", "program": "dft", "energy_above_hull_meV_per_atom": 0, "magnetic_order": "antiferromagnetic"}, "notes_on_the_results": {"notes": ["The parameters are for atoms at rest. Velocities are for the γ ray of 77.3 keV. The splitting has the sign of eQVzz, for the ground level's tabulated quadrupole moment Q of +547 mb (Stone, IAEA, INDC(NDS)-0833, 2021). A site's number counts its element's sites in the structure's order.", "At Au1 the isomer shift comes out as +0.39 mm/s.", "At Au1, a coarser mesh of k-points changes the quadrupole splitting by 0.02 mm/s.", "At Au1 the calculation gives a contact hyperfine field of zero.", "At Au2 the isomer shift comes out as +1.97 mm/s.", "At Au2 the calculation gives a contact hyperfine field of size 16.3 T.", "At Au3 the isomer shift comes out as +0.43 mm/s.", "At Au3 the calculation gives a contact hyperfine field of zero.", "By Löwdin's projections in the DFT code, Au1's d orbitals hold 9.74 electrons, and dxy + dx²−y² − (dxz + dyz)/2 − dz² is +0.01, with z along the axis of Vzz; Au2's d orbitals hold 9.68 electrons, and dxy + dx²−y² − (dxz + dyz)/2 − dz² is −0.02, with z along the axis of Vzz; Au3's d orbitals hold 9.74 electrons, and dxy + dx²−y² − (dxz + dyz)/2 − dz² is 0.00, with z along the axis of Vzz. These counts move charge from anions to cations, so they compare only between sites with like neighbours, and to about 0.03 electron. A positive imbalance makes Vzz more positive, but uneven p orbitals, which aren't counted, often outweigh it.", "The isomer shift is against a source in Pt, from the density at the nucleus by a straight line that is fitted to the measured shifts of 12 sites. It misses those by nearly a fifth of their range, so the shift isn't given as a value.", "The remaining notes are on the crystal's structure and ground state.", "Relaxing the crystal in its magnetic order failed or led to another order, so its structure is not its own minimum."]}, "run_times": {"this_property": ["r²SCAN single point with electric field gradients (24 atoms, 576 k-points, spin-polarised): 8.6 min on 16 vCPUs (Intel Xeon).", "r²SCAN single point with electric field gradients on a coarser k-mesh as a check (24 atoms, 288 k-points, spin-polarised): 3.8 min on 16 vCPUs (Intel Xeon).", "r²SCAN single point (24 atoms, 288 k-points, spin-polarised): 7.0 min on 16 vCPUs (Intel Xeon).", "Together these used 5.2 vCPU-hours."]}}